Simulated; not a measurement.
{"formula": "CdPt(PO4)2", "space_group": "C2/m", "property": "refractive index and optical absorption", "method": {"name": "r²SCAN by independent particles, moved to HSE06's gap, without excitons, local fields, phonons or spin–orbit coupling", "program": "dft", "known_error": "In our tests on 54 crystals with direct gaps over 1.2 eV, it missed the refractive index measured below the gap by 3% on average, while Abbe numbers were about a quarter too high, and absorption near the edge was often only half the measured."}, "notes": ["If p, d or f levels of Pt form a band edge, spin–orbit coupling mixes them, which can brighten a weak or forbidden transition, though not one that parity forbids, and can shrink the spread between polarisations.", "If this gap lies between the filled and the empty d levels of Pt, excitations within that shell can absorb light far below it.", "The onsets share the error of HSE06's gap. We have no test on such crystals, and in our tests on nine compounds of Pd, Pt or Ir without moments, none an oxide, fluoride or chloride, HSE06 missed the measured gap by 0.3 eV on average, either way.", "Coordinates of k are in the reciprocal axes of the conventional cell.", "The remaining notes are on the crystal's structure and ground state.", "The gap of an oxide of Zn, Cd, In or tetravalent Sn in r²SCAN is often half the real one."], "values": {"refractive_index_at_long_wavelengths": 1.94, "electronic_permittivity": 3.76, "refractive_index_at_589_nm": 1.99, "refractive_index_at_589_nm_by_polarisation": {"at 30° from a": 1.94, "along b": 1.98, "at 30° from c": 2.05}, "birefringence_at_long_wavelengths": 0.089, "birefringence_at_589_nm": 0.107, "abbe_number": 24, "onset_of_direct_absorption_at_1_per_μm_eV": 3.76, "onset_above_band_gap_eV": 0.47, "onset_of_direct_absorption_at_10_per_μm_eV": 4.34, "direct_absorption_at_589_nm_per_μm": 0, "efficiency_of_an_ideal_solar_cell_0.5_μm_thick_by_direct_absorption_percent": 0.4}, "structure": {"cell": {"a": 7.884, "b": 5.222, "c": 6.93, "beta": 90.15}, "sites": [["Cd", "2a", 0, 0, 0], ["Pt", "2c", 0, 0, 0.5], ["P", "4i", 0.3549, 0, 0.2778], ["O", "4i", 0.2491, 0, 0.462], ["O", "4i", 0.2698, 0, 0.0848], ["O", "8j", 0.0266, 0.2561, 0.7153]], "relaxed_in": "r²SCAN", "starting_structure": "a calculated one, made by putting other elements into a structure from the Materials Project or the Crystallography Open Database and relaxing it with the learned potential PET-OMat"}, "ground_state": {"method": "r²SCAN", "program": "dft", "energy_above_hull_meV_per_atom": 11, "magnetic_order": "none"}, "notes_on_the_results": {"notes": ["Every transition is moved up by 1.36 eV, which makes the least direct gap 3.64 eV, as in HSE06. The band gap in HSE06 is 3.29 eV, and without phonons nothing is absorbed between the two.", "The transition across r²SCAN's least direct gap, at the zone-boundary point k = (0.5, 0.5, −0.5), is forbidden or nearly so: its Kane energy 2|p|²/m is under 0.01 eV. No transition at that point up to 3.0 eV higher has a mean Kane energy of 1 eV.", "Some polarisation reaches 1 per μm at 3.67 eV, and at 4.33 eV all of them do, a spread of 0.66 eV. The first polarisation lies at 30° from c and the last at 44° from a, 76° apart.", "Up to 11 eV, the mean ε₂, smoothed by 0.1 eV, has peaks of 3.3 at 5.2 eV and 3.0 at 6.2 eV.", "Spin–orbit coupling, which is left out, widens the band gap by 0.10 eV, but hardly changes the least direct one."]}, "run_times": {"this_property": ["HSE06 single point with band energies (12 atoms, 75 k-points, bands at 10 k-points): 32 s on 16 vCPUs (Intel Xeon).", "r²SCAN single point with independent-particle optics (12 atoms, 120 k-points, 60-point k-mesh for the optics, 86 bands, k·p interpolation between the k-points): 64 s on 4 vCPUs (Intel Xeon).", "r²SCAN single point with independent-particle optics (12 atoms, 120 k-points, 1 k-point for the optics, 22 empty bands): 26 s on 4 vCPUs (Intel Xeon).", "Together these used 15 vCPU-minutes."]}}